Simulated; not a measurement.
{"formula": "Ba(OH)I", "space_group": "Pnma", "property": "Bader charges", "method": {"name": "r²SCAN+rVV10, with Bader's analysis of the density", "program": "our DFT code", "known_error": "In our tests on over 100 crystals, our DFT code's and VASP's mean charges of an element differed by 0.01 e in the median, and by about 0.3 e at most, in perchlorates, where our DFT code's match a calculation with all the electrons."}, "notes": ["A Bader charge is not an oxidation state: in a salt it's usually smaller, and in an alloy it also counts how the atoms share the space.", "Our own script averages the atoms' charges, and gives any maximum of the density on a bond between two like atoms of a non-metal or metalloid to those atoms.", "The values leave out spin–orbit coupling.", "The remaining notes are on the crystal's structure and ground state.", "The gap in r²SCAN+rVV10 is typically 20 to 30% too narrow, by our tests.", "With spin–orbit coupling a gap in r²SCAN+rVV10 is usually too narrow, so it needn't be nearer the real one than the gap without."], "values": {"mean_charges_e": {"Ba": 1.57, "O": -1.33, "H": 0.53, "I": -0.77}, "mean_basin_volumes_Å3": {"Ba": 26.9, "O": 17.8, "H": 3.4, "I": 50.2}}, "structure": {"cell": {"a": 7.981, "b": 4.481, "c": 11.002}, "sites": [["Ba", "4c", 0.1884, 0.25, 0.0813], ["O", "4c", 0.3676, 0.25, 0.4646], ["H", "4c", 0.285, 0.25, 0.4005], ["I", "4c", 0.4695, 0.25, 0.8195]], "relaxed_in": "r²SCAN+rVV10", "starting_structure": "a calculated one from the Materials Project"}, "ground_state": {"method": "r²SCAN+rVV10", "program": "our DFT code", "energy_above_hull_meV_per_atom": 0, "magnetic_order": "none"}, "run_times": {"this_property": ["Our DFT code, r²SCAN+rVV10 single point with Bader charges (16 atoms, 108 k-points): 12 s on 16 vCPUs (AMD EPYC)."]}}